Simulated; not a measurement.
{"formula": "Rb4Ac3PuO8", "space_group": "R-3m", "property": "refractive index and optical absorption", "method": {"name": "r²SCAN by independent particles, moved to HSE06's gap, without excitons, local fields, phonons or spin–orbit coupling", "program": "dft", "known_error": "We have no test on magnets, and in our tests on 54 other crystals with direct gaps over 1.2 eV, it missed the refractive index measured below the gap by 3% on average."}, "notes": ["Spin–orbit coupling, which is left out, splits a partly filled f shell, and may change the gap and this spectrum markedly.", "The onsets share the error of HSE06's gap. We have no test on such magnets, and in our tests on four magnetic dioxides of actinides HSE06 missed the measured gap by 0.3 eV on average.", "The remaining notes are on the crystal's structure and ground state.", "A partly filled 5f shell has several states in r²SCAN, and a calculation can end in one that is up to 0.1 eV per atom above the lowest, with another gap and another ranking of the magnetic orders.", "r²SCAN puts the filled 5f levels of plutonium too high and the empty ones too low, so the real gap may be much wider than r²SCAN's, as it was by 1.5 to 2 eV in our tests of three dioxides.", "With spin–orbit coupling a gap in r²SCAN is usually too narrow, so it needn't be nearer the real one than the gap without.", "r²SCAN can choose the wrong magnetic order, or give one to a crystal that really has none."], "caution": "Some of these results are doubtful; see the notes after them.", "structure": {"cell": {"a": 7.626, "c": 19.69}, "sites": [["Rb", "3a", 0, 0, 0], ["Rb", "9e", 0.5, 0, 0], ["Ac", "9d", 0.5, 0, 0.5], ["Pu", "3b", 0, 0, 0.5], ["O", "6c", 0, 0, 0.2294], ["O", "18h", 0.1603, 0.8397, 0.5612]], "relaxed_in": "r²SCAN", "starting_structure": "a calculated one from the Alexandria database"}, "values": {"refractive_index_at_long_wavelengths": 1.86, "electronic_permittivity": 3.48, "refractive_index_at_589_nm": 1.93, "refractive_index_at_589_nm_by_polarisation": {"across c": 1.96, "along c": 1.85}, "birefringence_at_long_wavelengths": 0.091, "birefringence_at_589_nm": 0.123, "abbe_number": null, "onset_of_direct_absorption_at_1_per_μm_eV": 2.49, "onset_above_band_gap_eV": 0.32, "onset_of_direct_absorption_at_10_per_μm_eV": 5.62, "direct_absorption_at_589_nm_per_μm": 0, "efficiency_of_an_ideal_solar_cell_0.5_μm_thick_by_direct_absorption_percent": 11.4}, "ground_state": {"method": "r²SCAN", "program": "dft", "energy_above_hull_meV_per_atom": 23, "magnetic_order": "ferromagnetic", "kind_of_order_is_decided_in_this_method": false}, "notes_on_the_results": {"notes": ["Every transition is moved up by 1.37 eV, which makes the least direct gap 2.18 eV, as in HSE06. That is also its band gap. The calculated cell is nearly 4 copies of a smaller one, whose bands it folds together, so the least direct gap here may be an indirect gap of that smaller cell.", "The transition across r²SCAN's least direct gap, at Γ in this cell's folded zone, is weak: its Kane energy 2|p|²/m is 0.02 eV, as a mean over polarisations (0.02 across c and 0.01 along c). The first transition at that point whose mean Kane energy is 1 eV or more lies 3.02 eV higher.", "Direct absorption that is under 1 per μm, but can still matter in a thick piece, begins at the least direct gap of 2.18 eV.", "Some polarisation reaches 1 per μm at 2.42 eV, and at 2.71 eV all of them do, a spread of 0.29 eV. By axis, it is first reached at 2.48 eV across c and 2.61 eV along c.", "Up to 9 eV, the mean ε₂, smoothed by 0.1 eV, has peaks of 0.46 at 4.4 eV and 2.7 at 8.0 eV.", "The mean index rises by 0.0678 from 656 to 486 nm, for an Abbe number of 13.7, which doesn't count, since the crystal absorbs at or near those wavelengths.", "Sunlight (AM1.5G) offers 11.0 mA/cm² above the band gap of 2.18 eV, of which a film 500 nm thick on a mirror, with no reflection at its front, absorbs 6.6. With only the radiative loss of a perfect absorber with that gap, a film's efficiency would be 11.4%. That is as uncertain as the absorption near the edge.", "The shift exceeds the gap that it corrects, so the strength of the absorption near the edge is uncertain. Where that absorption is strong, the index is uncertain too, even at long wavelengths. In a magnet one shift for all transitions is crude, and those within an ion's own shell, which colour many such crystals, are missing. Its magnetic order, with its orbitals, has less symmetry than the given structure, and so adds to any difference between polarisations. Domains, or warmth, would average that part out. With Pu, spin–orbit coupling could lower the edge by anything from almost nothing to about 1.2 eV, and no value from this spectrum is corrected for that. If p, d or f levels of Pu form a band edge, spin–orbit coupling mixes them, which can brighten a weak or forbidden transition, though not one that parity forbids, and can shrink the spread between polarisations. r²SCAN misplaces the f levels of Pu, so the transitions from or to them are unreliable.", "The order of its spins splits polarisations that the given structure makes alike, so the spread of the onsets is unsure, and the birefringence may owe something to that order.", "The remaining notes are on the crystal's structure and ground state.", "The ground state's moments on plutonium are the spins alone, without the orbital moments that spin–orbit coupling brings. The real moments on plutonium, and their order, may be quite different, or they may vanish.", "The magnetic order is undecided, since the lowest states are too close to rank with confidence. The spins lie 7.6 Å or more apart and hardly couple, so they would be paramagnetic at all but the lowest temperatures.", "A distortion to a lower symmetry shifts atoms by up to 0.01 Å, which is averaged out in the structure that is given."]}, "run_times": {"this_property": ["HSE06 single point with band energies, 2 runs (16 atoms, 3×3×3 k-mesh, bands at 5 k-points, spin-polarised): 4.1 to 5.8 min each on 32 vCPUs (AMD EPYC).", "PBEsol+U single point, 2 runs (16 atoms, 2×2×2 k-mesh, spin-polarised): 7 to 12 s each on 4 vCPUs (AMD EPYC).", "PBEsol+U search for the lowest filling of the orbitals (16 atoms, 2×2×2 k-mesh, spin-polarised, light settings): 31 s on 4 vCPUs (AMD EPYC).", "r²SCAN single point with independent-particle optics, 2 runs (16 atoms, 5×5×5 k-mesh, spin-polarised): 39 s (1 k-point for the optics, 71 empty bands) and 11 min (112 empty bands, k·p interpolation between the k-points) on 16 vCPUs (AMD EPYC).", "Together these used 8.5 vCPU-hours."]}}